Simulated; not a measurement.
{"material": "amorphous SiO₂/largely crystalline HfO₂ with an oxide layer of 50% Ca and 50% Dy", "family": "dipole layers between amorphous silica and largely crystalline hafnia", "design": {"dopant": "Ca", "codopant": "Dy", "share": 50}, "added_cations_1e14_per_cm2": {"Ca": 3.63, "Dy": 3.63}, "method": "Learned potentials made this structure. NEP89 quenched the two films, and PET-MAD relaxed them, and then, with every mass set to 25 u, melted the middle of the stack at 5000 K, held it at 3200 K for 4.5 ps, cooled it to 1400 K in 9 ps and then to 100 K, and relaxed it. r²SCAN in our DFT code at 500 eV (PAW, Γ point, dipole correction) then relaxed it for up to 12 steps, towards 0.12 eV/Å. Atoms tagged 0 stayed where the potentials put them, and those tagged 2 moved as one body. The undoped stacks' and crystalline oxides' values were calculated beforehand in our DFT code, with the same PAW files. A threshold shift is the vacuum step of a blank, which is the same stack with a layer of HfO₂, less this stack's. The learned potential is poor for open 4f shells, so it melted Y in place of Dy, and only the DFT relaxation tells the two apart. There Dy is trivalent, with its 4f electrons held in the core, so their levels are left out of the gap.", "check_against_measurements": "This method missed its check: for six elements, differences between mean shifts were 0.32 V off, where 0.25 was allowed and predicting no change gives 0.44. That supports a large change's direction, and not its size. The other quantities are unchecked. No measured shift was compared for Ca. Measured with Dy alone, in other stacks: about −0.25 V from a 1 nm cap, of which an unknown share reached the interface (Van Elshocht et al., Journal of Vacuum Science and Technology B 27, 209, 2009).", "limits": "There is no silicon channel, gate metal or fixed charge, and the layer was put at the interface by hand. The potentials have no explicit long-range electrostatics. PET-MAD's energies favour large dipoles more than r²SCAN's do, so it probably exaggerates differences between layers. The slab's free faces can set its gap. The melt's height is fixed by an assumed volume for each oxide, which the added thickness mostly repeats.", "note": "This is one small glass. Its step scatters from glass to glass by 0.6 to 1.2 V, depending on the layer, so only the mean of many is a prediction. A state's shares are as our DFT code divides it among the atoms, and another division would give other shares.", "caution": "Some of these results are doubtful; see the notes after them.", "zero_of_the_shifts": "The blank only adds HfO₂ to HfO₂, which should shift nothing, yet its vacuum step lies 0.26 ± 0.05 V from that of the stack with no layer, for an unknown cause. So the zero of these shifts is unsure by about that much, and those from the blank were mostly more negative than the measured ones.", "threshold_shift_of_all_cells_V": {"mean": -0.68, "standard_error": 0.082, "cells": 128, "mean_from_the_stack_with_no_layer": -0.415}, "r2SCAN": {"vacuum_step_hafnia_less_silica_eV": -0.956, "slab_gap_eV": 4.132, "highest_filled_state_shares": {"O": 0.96, "Si": 0.0, "Hf": 0.03, "Dy": 0.0, "Ca": 0.0}, "lowest_empty_state_shares": {"O": 0.46, "Si": 0.01, "Hf": 0.5, "Dy": 0.03, "Ca": 0.01}, "threshold_shift_V": -0.334, "largest_force_left_eV_per_angstrom": 0.115, "dopants": {"Ca": {"effective_coordination_number": 4.58, "oxygen_bond_angstrom": 2.329, "share_of_its_oxygens_on_Si": 0.6, "share_of_its_oxygens_on_Hf": 0.6}, "Dy": {"effective_coordination_number": 4.93, "oxygen_bond_angstrom": 2.243, "share_of_its_oxygens_on_Si": 0.43, "share_of_its_oxygens_on_Hf": 0.67}}, "Si_O_Si_bridges": 41, "oxygens_on_one_Si": 14, "O_O_bonds": 0}, "structure_from_the_learned_potentials": {"cell_angstrom": [10.5, 10.5, 29.0], "elements": "O O O Si O Si Si Si Si O O O Si O O Si O O Si O Si O O Si O Si O Si O Si O O O O O Si O O Si O Si O O O O O O Si O O O O O O O Si O Si Si Si Si O Si O O O O O Si O O O O Hf O Hf Hf O O O O O O O O O Hf Hf O O O Hf O Hf O O O O Hf O Hf O O O Hf O Hf Hf O O O O Hf Hf Hf O Hf Hf O Hf O O O Hf Hf Hf O O O Hf O Hf O O O O O O O O Hf O O O O O Dy Ca O Dy O Dy Ca O O O Ca O O Dy Ca O", "tags": "101001111001011111000011000010001111110101010010000100011110101101010100221221221222211121211122222122112111212212211112111122121221112121111222111111111111111111", "positions_angstrom": [[2.758, 5.076, 10.316], [8.64, 5.703, 7.588], [2.219, 9.769, 9.198], [5.654, 4.928, 6.778], [6.681, 10.021, 8.887], [6.086, 1.041, 9.183], [10.376, 3.757, 11.554], [3.612, 6.212, 11.113], [1.546, 4.76, 9.289], [6.353, 4.644, 8.224], [8.553, 8.902, 7.469], [1.039, 2.785, 12.22], [1.719, 0.686, 8.569], [7.777, 0.217, 12.077], [3.695, 5.878, 12.684], [9.117, 10.031, 11.636], [4.936, 0.952, 10.269], [10.438, 0.421, 11.744], [2.967, 1.622, 5.999], [2.766, 3.223, 5.688], [8.082, 9.222, 8.967], [2.188, 3.916, 8.057], [7.332, 7.821, 9.716], [1.23, 1.321, 11.51], [8.873, 7.211, 5.44], [7.969, 4.474, 8.434], [9.904, 9.843, 5.428], [2.728, 4.519, 6.642], [10.108, 5.143, 12.269], [0.227, 0.651, 5.969], [0.451, 7.987, 6.81], [4.494, 1.259, 5.506], [3.075, 9.163, 14.169], [9.204, 9.602, 10.033], [8.064, 4.5, 10.054], [3.105, 8.432, 9.303], [1.5, 1.538, 9.932], [0.548, 7.207, 14.092], [8.563, 2.838, 6.046], [2.374, 0.548, 12.4], [8.208, 5.837, 6.017], [7.287, 1.979, 9.811], [2.876, 1.287, 7.594], [6.448, 3.359, 11.975], [8.455, 3.114, 7.66], [5.592, 3.574, 5.912], [5.168, 6.394, 10.561], [9.53, 8.482, 6.256], [0.432, 0.506, 7.585], [6.58, 5.996, 5.969], [1.726, 0.815, 5.307], [2.814, 7.613, 10.703], [4.114, 5.325, 6.903], [0.811, 6.047, 8.596], [7.326, 1.817, 5.631], [10.1, 8.507, 14.039], [9.011, 8.387, 15.25], [5.76, 7.928, 10.335], [5.781, 8.925, 17.608], [1.43, 6.865, 7.344], [7.616, 3.09, 10.935], [1.761, 5.754, 6.193], [2.021, 10.361, 13.838], [9.058, 2.806, 11.611], [8.563, 4.352, 5.361], [4.962, 6.132, 15.228], [5.712, 1.647, 7.745], [4.707, 8.607, 9.286], [5.797, 2.002, 6.174], [9.33, 8.614, 12.538], [2.737, 7.598, 7.974], [9.898, 2.016, 5.665], [8.225, 3.064, 21.879], [9.699, 10.063, 23.264], [6.581, 9.745, 18.72], [9.7, 3.063, 23.264], [1.861, 8.313, 22.161], [8.602, 5.955, 16.426], [0.494, 4.811, 23.632], [2.974, 6.563, 21.876], [1.7, 2.804, 17.845], [5.695, 6.565, 21.682], [8.553, 1.314, 23.692], [3.302, 4.813, 23.69], [8.223, 6.566, 21.88], [9.912, 3.606, 15.785], [6.253, 3.139, 19.479], [2.595, 7.459, 18.36], [0.494, 8.314, 23.635], [5.231, 9.218, 16.098], [5.694, 10.063, 21.683], [3.317, 9.884, 16.186], [1.332, 4.829, 20.044], [10.181, 6.072, 19.682], [0.448, 3.062, 21.676], [5.742, 1.313, 23.639], [2.976, 3.063, 21.876], [8.554, 8.315, 23.693], [4.448, 3.062, 23.266], [6.12, 4.742, 17.746], [7.112, 1.314, 22.168], [3.301, 1.314, 23.689], [9.549, 9.498, 18.297], [1.635, 8.372, 19.98], [7.113, 4.814, 22.166], [7.088, 1.415, 20.075], [4.291, 4.915, 16.645], [0.636, 10.128, 19.416], [0.445, 10.062, 21.677], [7.007, 4.822, 20.152], [0.446, 6.564, 21.677], [8.555, 4.816, 23.692], [8.971, 7.697, 17.319], [7.11, 8.315, 22.169], [1.864, 4.812, 22.161], [1.817, 1.312, 20.046], [5.998, 1.722, 15.811], [8.319, 4.02, 16.81], [2.443, 5.132, 15.784], [4.445, 10.063, 23.267], [0.402, 6.964, 18.081], [7.419, 2.533, 17.898], [9.863, 1.328, 19.229], [3.121, 1.625, 18.472], [1.862, 1.314, 22.16], [9.699, 6.564, 23.264], [4.402, 0.91, 17.1], [5.743, 4.812, 23.636], [9.552, 4.321, 18.815], [4.446, 6.562, 23.266], [5.698, 3.062, 21.682], [8.028, 0.591, 18.397], [3.741, 5.883, 18.434], [4.351, 2.937, 19.132], [3.301, 8.313, 23.688], [2.111, 10.232, 17.961], [0.494, 1.314, 23.632], [4.49, 3.224, 15.693], [2.295, 0.851, 15.109], [2.584, 8.005, 16.475], [0.465, 3.048, 19.474], [2.973, 10.064, 21.877], [8.222, 10.064, 21.88], [5.742, 8.313, 23.642], [4.497, 8.347, 18.465], [7.435, 6.031, 13.469], [5.649, 0.284, 12.177], [9.578, 5.439, 14.407], [6.83, 7.702, 17.242], [6.058, 6.425, 19.096], [5.425, 0.942, 14.189], [2.721, 6.823, 14.47], [8.414, 6.499, 11.497], [7.109, 3.427, 15.259], [7.449, 0.477, 16.501], [8.452, 6.999, 19.172], [1.57, 3.065, 15.555], [0.501, 9.856, 14.084], [5.81, 8.643, 11.773], [5.891, 4.571, 13.711], [6.664, 7.713, 14.819], [0.339, 3.99, 10.011]]}, "structure_after_r2SCAN": {"cell_angstrom": [10.5, 10.5, 29.0], "elements": "O O O Si O Si Si Si Si O O O Si O O Si O O Si O Si O O Si O Si O Si O Si O O O O O Si O O Si O Si O O O O O O Si O O O O O O O Si O Si Si Si Si O Si O O O O O Si O O O O Hf O Hf Hf O O O O O O O O O Hf Hf O O O Hf O Hf O O O O Hf O Hf O O O Hf O Hf Hf O O O O Hf Hf Hf O Hf Hf O Hf O O O Hf Hf Hf O O O Hf O Hf O O O O O O O O Hf O O O O O Dy Ca O Dy O Dy Ca O O O Ca O O Dy Ca O", "tags": "101001111001011111000011000010001111110101010010000100011110101101010100221221221222211121211122222122112111212212211112111122121221112121111222111111111111111111", "positions_angstrom": [[2.746, 5.06, 10.317], [8.64, 5.703, 7.588], [2.194, 9.772, 9.223], [5.654, 4.928, 6.778], [6.681, 10.021, 8.887], [6.117, 1.058, 9.188], [10.409, 3.798, 11.502], [3.63, 6.198, 11.074], [1.545, 4.753, 9.277], [6.353, 4.644, 8.224], [8.553, 8.902, 7.469], [1.087, 2.858, 12.178], [1.719, 0.686, 8.569], [7.819, 0.186, 12.045], [3.781, 5.879, 12.64], [9.195, 10.081, 11.587], [4.991, 0.974, 10.295], [10.49, 0.51, 11.675], [2.967, 1.622, 5.999], [2.766, 3.223, 5.688], [8.082, 9.222, 8.967], [2.188, 3.916, 8.057], [7.333, 7.831, 9.694], [1.291, 1.403, 11.455], [8.873, 7.211, 5.44], [7.969, 4.474, 8.434], [9.904, 9.843, 5.428], [2.728, 4.519, 6.642], [10.232, 5.236, 12.133], [0.227, 0.651, 5.969], [0.451, 7.987, 6.81], [4.494, 1.259, 5.506], [3.407, 9.384, 13.991], [9.232, 9.604, 10.0], [8.096, 4.52, 10.042], [3.093, 8.437, 9.306], [1.537, 1.604, 9.878], [0.806, 7.332, 13.967], [8.563, 2.838, 6.046], [2.505, 0.684, 12.274], [8.208, 5.837, 6.017], [7.336, 1.99, 9.804], [2.876, 1.287, 7.594], [6.471, 3.404, 11.936], [8.455, 3.114, 7.66], [5.592, 3.574, 5.912], [5.163, 6.397, 10.482], [9.53, 8.482, 6.256], [0.432, 0.506, 7.585], [6.58, 5.996, 5.969], [1.726, 0.815, 5.307], [2.81, 7.6, 10.696], [4.114, 5.325, 6.903], [0.811, 6.047, 8.596], [7.326, 1.817, 5.631], [10.368, 8.636, 13.926], [9.28, 8.573, 15.128], [5.761, 7.931, 10.32], [6.119, 9.163, 17.414], [1.43, 6.865, 7.344], [7.647, 3.118, 10.923], [1.761, 5.754, 6.193], [2.274, 10.526, 13.74], [9.08, 2.874, 11.639], [8.563, 4.352, 5.361], [5.208, 6.328, 15.113], [5.712, 1.647, 7.745], [4.692, 8.639, 9.304], [5.797, 2.002, 6.174], [9.532, 8.692, 12.47], [2.737, 7.598, 7.974], [9.898, 2.016, 5.665], [8.574, 3.331, 21.676], [10.047, 10.33, 23.06], [6.969, 9.914, 18.549], [10.049, 3.33, 23.06], [2.21, 8.58, 21.957], [8.914, 6.178, 16.293], [0.843, 5.078, 23.428], [3.323, 6.83, 21.672], [2.029, 3.049, 17.644], [6.044, 6.832, 21.479], [8.902, 1.581, 23.489], [3.651, 5.08, 23.487], [8.572, 6.833, 21.676], [10.198, 3.818, 15.635], [6.562, 3.399, 19.29], [2.908, 7.716, 18.183], [0.842, 8.581, 23.431], [5.597, 9.43, 15.886], [6.043, 10.33, 21.479], [3.692, 10.12, 16.03], [1.651, 5.092, 19.836], [10.48, 6.315, 19.51], [0.796, 3.329, 21.472], [6.091, 1.58, 23.436], [3.325, 3.33, 21.672], [8.902, 8.582, 23.489], [4.797, 3.329, 23.062], [6.442, 4.998, 17.603], [7.46, 1.582, 21.964], [3.65, 1.581, 23.486], [9.892, 9.742, 18.127], [1.987, 8.651, 19.783], [7.462, 5.081, 21.962], [7.41, 1.67, 19.878], [4.578, 5.133, 16.566], [0.98, 10.398, 19.21], [0.794, 10.329, 21.473], [7.367, 5.063, 19.956], [0.794, 6.831, 21.474], [8.903, 5.083, 23.488], [9.269, 7.947, 17.174], [7.458, 8.582, 21.966], [2.212, 5.079, 21.957], [2.162, 1.589, 19.846], [6.334, 1.948, 15.695], [8.622, 4.249, 16.672], [2.721, 5.387, 15.755], [4.794, 10.33, 23.063], [0.696, 7.217, 17.92], [7.676, 2.744, 17.694], [10.198, 1.592, 19.026], [3.453, 1.881, 18.278], [2.211, 1.581, 21.956], [10.048, 6.831, 23.06], [4.786, 1.109, 16.988], [6.092, 5.08, 23.433], [9.863, 4.558, 18.626], [4.795, 6.829, 23.063], [6.046, 3.33, 21.478], [8.361, 0.819, 18.226], [4.112, 6.194, 18.331], [4.653, 3.244, 18.901], [3.65, 8.58, 23.485], [2.436, 10.507, 17.766], [0.842, 1.581, 23.428], [4.779, 3.452, 15.593], [2.564, 1.044, 14.978], [2.878, 8.272, 16.301], [0.801, 3.306, 19.268], [3.322, 10.331, 21.673], [8.571, 10.331, 21.676], [6.09, 8.58, 23.438], [4.765, 8.7, 18.229], [7.621, 6.148, 13.321], [5.678, 0.264, 12.195], [9.778, 5.611, 14.254], [7.117, 7.89, 17.082], [6.392, 6.693, 18.955], [5.618, 1.155, 14.134], [2.995, 7.022, 14.385], [8.567, 6.593, 11.367], [7.399, 3.661, 15.11], [7.789, 0.671, 16.333], [8.75, 7.248, 19.02], [1.858, 3.314, 15.382], [0.779, 9.97, 13.987], [5.833, 8.614, 11.772], [6.053, 4.705, 13.63], [6.939, 7.84, 14.682], [0.326, 3.952, 9.94]]}, "notes_on_the_results": {"known_limit": "Where our DFT code holds a lanthanide's 4f shell in the core, it uses pslibrary's PAW files with an added f projector. That projector was set by agreement with VASP, so a repeat in VASP isn't wholly independent. "}, "run_times": ["melt and quench of 2 cells with the learned potential PET-MAD, 64 runs (162 atoms): 2,986 to 5,353 s each on 4 vCPUs (AMD EPYC, Intel Xeon).", "r²SCAN relaxation in our DFT code, 128 runs (162 atoms): 137 to 1,012 s each on 16 vCPUs (AMD EPYC, Intel Xeon).", "HSE06 single point in our DFT code, 4 runs (162 atoms): 480 to 729 s each on 16 vCPUs (AMD EPYC)."]}